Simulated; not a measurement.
{"formula": "Sm2Zn17", "space_group": "R-3m", "property": "orbital make-up of the electronic states", "method": {"name": "r²SCAN, with Löwdin's projections of the states", "program": "our DFT code", "known_error": "In our tests on 61 crystals, our DFT code and VASP agreed within 0.05 eV on a centre and 1 point on a share nine times in ten, but another choice of orbitals often changes a share by 10 to 60% of itself, and typically moves a centre by 0.1 eV, or by 0.3 for an early metal's d and 0.7 for a metal's p."}, "notes": ["Our DFT code projects the states on free atoms' orbitals, made orthogonal by Löwdin's method, and our own script averages over energy, so counts and shares are approximate.", "A shell's centre is the mean energy of the middle 80% of its filled states, over all its element's atoms, and its marks are the means around their 10% and 90% points. Its count includes its share of the bonds, so a formally empty shell has one too.", "In our tests against measurement (in arXiv:1505.05245 and arXiv:2007.11150), r²SCAN put the d states of Zn and Cd 1.6 to 3.2 eV too high.", "Energies are from the Fermi level, and states are counted down to −17 eV. A shell may have gaps between its marks, so its centre is a mean and needn't be a level. Weight in a distant band can pull a mark far out, and the centre too.", "Densities of states are of both spins, and are converged to about 5%, except beside narrow peaks and in dips. Those at the Fermi level are averaged over about 0.1 eV, so beside a steep edge they take in its tail.", "The d shell of Sm is wide enough to take in part of the neighbours' states, so its weight in the filled states and at the Fermi level can be too high.", "The remaining notes are on the crystal's structure and ground state.", "Sm is calculated as trivalent, with its 4f electrons held in the core, so their moment and levels are left out. Its PAW file is pslibrary's, regenerated with an added f projector that was set by agreement with VASP."], "caution": "Some of these results are doubtful; see the notes after them.", "values": {"filled_shells": {"Sm 5d": {"electrons_per_atom": 3.3, "centre_eV": -2.1, "lower_mark_eV": -6.6, "upper_mark_eV": -0.4}, "Zn 3d": {"electrons_per_atom": 10.0, "centre_eV": -7.74, "lower_mark_eV": -8.5, "upper_mark_eV": -7.2}}, "states_at_the_fermi_level_per_eV_per_atom": 0.2, "mean_states_per_eV_per_atom_in_ranges_from_the_fermi_level": {"−1.5 to 0 eV": 0.34, "−0.3 to 0 eV": 0.25, "0 to 0.3 eV": 0.18, "0 to 1.5 eV": 0.2}, "shares_at_the_fermi_level_percent": {"Sm 5d": 33, "Zn 3d": 2, "the rest": 64}, "states_at_the_fermi_level_per_eV_per_atom_of_its_element": {"Sm 5d": 0.64, "Zn 3d": 0.005}}, "structure": {"cell": {"a": 8.898, "c": 13.02}, "sites": [["Sm", "6c", 0, 0, 0.3355], ["Zn", "6c", 0, 0, 0.0986], ["Zn", "9d", 0.5, 0, 0.5], ["Zn", "18f", 0.2935, 0, 0], ["Zn", "18h", 0.1629, 0.8371, 0.4871]], "relaxed_in": "r²SCAN", "starting_structure": "a measured one from the Crystallography Open Database"}, "ground_state": {"method": "r²SCAN", "program": "our DFT code", "energy_above_hull_meV_per_atom": 0, "magnetic_order_without_4f_moments": "none"}, "notes_on_the_results": {"notes": ["Within 1.5 eV of the Fermi level the density of states, per eV and atom and averaged over about 0.1 eV, is highest (0.45) at −1.25 eV. Within 1.5 eV of the Fermi level it is lowest (0.15) at +0.70 eV.", "The rest of the states lies in shells that aren't named, such as most elements' outer s, or in no orbital, as between the atoms. At the Fermi level it is so large that the named shells are a poor description. Most metals' empty p shells aren't projected on, so their neighbours' counts and shares take in part of that weight."]}, "run_times": {"this_property": ["Our DFT code, r²SCAN single point with density of states (19 atoms, 6×6×6 k-mesh, 10×10×10 k-mesh for the density of states): 43 s on 16 vCPUs (AMD EPYC)."]}}